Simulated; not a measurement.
{"formula": "Sc2CoPdGa4", "space_group": "Amm2", "property": "relaxed structure and formation energy", "method": {"name": "r²SCAN", "program": "dft", "known_error": "On magnetic metals in our tests, it missed measured formation enthalpies by 0.08 eV per atom and volumes by 2% on average. Its competing phases and elements may have used any of our builds. Put on one zero, their energies agreed within 0.13 meV per atom in nine of ten, but about one magnetic run in fifty ended in another state."}, "notes": ["A learned potential took the relaxation's first steps, and DFT finished it. No distortion of lower symmetry was looked for, except any that an order of spins or orbitals brings, so the crystal may be unstable against one.", "The hull is built from a list of measured and predicted phases of these elements, in the same method. Most of those were relaxed by a learned potential and then loosely by DFT, which in a few left the potential's cell as it was.", "In our tests the cohesive energies of 22 transition metals missed by 0.4 eV per atom on average, and a compound carries its elements' errors in proportion.", "The states at the Fermi level are averaged over about 0.1 eV.", "A label such as Sc1 counts that element's sites, in the structure's order.", "Our list of phases has no other structure of this formula, so none was compared.", "r²SCAN puts the magnetic metals Cr, Fe and Co too low in energy beside many of their compounds, so one that has been made can seem unstable, most of all where that element is among its competing phases. In our tests, the formation energies of CoSb, Co₂P, Zr₂Co, HfCo₂, FeGe, FeSi and Cr₃Si lay about 0.1 to 0.2 eV per atom above measured ones, but those of Pt's alloys with Cr or Fe (CrPt₃, FePt, FePt₃ and Fe₃Pt) lay about as far below.", "r²SCAN can give a metal moments that are too large, or that the real one lacks, and can choose the wrong order."], "structure": {"cell": {"a": 6.432, "b": 4.151, "c": 9.664}, "sites": [["Sc", "2a", 0, 0, 0], ["Sc", "2b", 0.5, 0, 0.1596], ["Co", "2a", 0, 0, 0.2844], ["Pd", "2b", 0.5, 0, 0.8743], ["Ga", "4c", 0.1935, 0, 0.7094], ["Ga", "4c", 0.2919, 0, 0.4439]], "relaxed_in": "r²SCAN", "before_relaxation": {"source": "a calculated one from the Open Quantum Materials Database", "space_group": "Amm2", "cell": {"a": 6.573, "b": 4.138, "c": 9.684}, "sites": [["Sc", "2a", 0, 0, 0], ["Sc", "2b", 0.5, 0, 0.1548], ["Co", "2a", 0, 0, 0.279], ["Pd", "2b", 0.5, 0, 0.869], ["Ga", "4c", 0.193, 0, 0.7081], ["Ga", "4c", 0.2898, 0, 0.4394]]}}, "values": {"formation_energy_eV_per_atom": -0.636, "energy_above_hull_meV_per_atom": 33, "cohesive_energy_eV_per_atom": 4.17, "band_gap_eV": 0.0, "states_at_fermi_level_per_eV_per_atom": 0.47, "unenhanced_sommerfeld_coefficient_mJ_per_K2_per_mol_of_atoms": 1.11, "density_g_per_cm3": 6.88, "volume_Å3_per_atom": 16.12, "magnetic_order": "antiferromagnetic", "kind_of_order_is_decided_in_this_method": true, "net_moment_μB_per_formula_unit": 0.0, "dimensions_of_bonding": 3, "is_polar": true, "nearest_neighbours_Å": {"Co–Ga": 2.43, "Ga–Ga": 2.49, "Pd–Ga": 2.53, "Sc–Co": 2.75, "Sc–Pd": 2.76}, "neighbours": {"Sc1": "3 Co (1 at 2.75 and 2 at 2.94 Å), 10 Ga (4 at 2.85, 2 at 3.07 and 4 at 3.15 Å), 2 Pd at 3.44 Å and 2 Sc at 3.57 Å", "Sc2": "3 Pd (1 at 2.76 and 2 at 2.93 Å), 10 Ga (4 at 2.90, 2 at 3.06 and 4 at 3.23 Å), 2 Co at 3.43 Å and 2 Sc at 3.57 Å", "Co": "6 Ga (2 at 2.43 and 4 at 2.53 Å) and 3 Sc (1 at 2.75 and 2 at 2.94 Å)", "Pd": "6 Ga (2 at 2.53 and 4 at 2.56 Å) and 3 Sc (1 at 2.76 and 2 at 2.93 Å)", "Ga1": "2 Ga at 2.49 and 2.64 Å, 2 Co at 2.53 Å, 1 Pd at 2.53 Å and 5 Sc (2 at 2.90, 1 at 3.07 and 2 at 3.15 Å) [2 more Ga at 3.14 Å]", "Ga2": "1 Co at 2.43 Å, 2 Pd at 2.56 Å, 2 Ga at 2.64 and 2.68 Å and 5 Sc (2 at 2.85, 1 at 3.06 and 2 at 3.23 Å) [2 more Ga at 3.14 Å]"}, "shortest_distances_of_other_pairs_Å": {"Co–Pd": 3.92}, "lowest_mixture_of_other_formulas": [{"formula": "Sc3PdGa5", "space_group": "P-62m", "share_of_atoms": 0.5, "formation_energy_eV_per_atom": -0.79, "structure_is_by_analogy": true}, {"formula": "ScPdGa2", "space_group": "Cmcm", "share_of_atoms": 0.278, "formation_energy_eV_per_atom": -0.793, "structure_is_by_analogy": true}, {"formula": "ScCo6Ga6", "space_group": "Immm", "share_of_atoms": 0.181, "formation_energy_eV_per_atom": -0.296, "structure_is_by_analogy": true}, {"formula": "Co", "share_of_atoms": 0.042}], "energy_above_that_mixture_meV_per_atom": 33}, "notes_on_the_results": {"notes": ["The formation energy is relative to hcp Sc (ferromagnetic in r²SCAN, unlike the real metal; the moments lower that metal by about 40 meV per Sc atom), ferromagnetic fcc Co (lower in r²SCAN than its usual form), fcc Pd (ferromagnetic in r²SCAN, unlike the real metal; the moments lower that metal by about 10 meV per Pd atom) and α-Ga."]}, "run_times": {"relaxation_and_ground_state": ["The learned potential PET-OMat, first guess at the structure, which DFT may not use (8 atoms): 9 s on 4 vCPUs (AMD EPYC).", "r²SCAN single point, 13 runs (8 atoms): from 12 s (240 k-points, light settings) to 48 s (288 k-points, spin-polarised, light settings) on 4 vCPUs (AMD EPYC), summing to 6.1 min.", "r²SCAN single point, 14 runs (spin-polarised): from 20 s (16 atoms, 120 k-points, light settings) to 4.5 min (32 atoms, 100 k-points, light settings) on 16 vCPUs (AMD EPYC), summing to 12 min.", "r²SCAN relaxation, 7 runs: from 16 s (8 atoms, 750 k-points, 4 steps) to 92 s (16 atoms, 175 k-points, spin-polarised, 7 steps) on 16 vCPUs (AMD EPYC), summing to 6.5 min.", "r²SCAN single point with band energies (16 atoms, 384 k-points, bands at 278 k-points, spin-polarised): 2.3 min on 16 vCPUs (AMD EPYC).", "Together these used 5.9 vCPU-hours."]}}